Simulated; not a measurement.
{"formula": "C12H16CaN12O16Rb2", "space_group": "C2/m", "property": "band gap under pressure", "method": {"name": "r²SCAN+rVV10, from cells of slightly less and more volume with the shape and atoms relaxed, at 0 K", "program": "dft", "known_error": "In our tests of r²SCAN on nine mostly stiff crystals without moments, the gap's dE/d ln V was on average 1.0 eV from the measured one and its dE/dP 7 meV per GPa, though a soft crystal's error per GPa can be many times that."}, "notes": ["The remaining notes are on the crystal's structure and ground state.", "The gap in r²SCAN+rVV10 is typically 20 to 30% too narrow, by our tests."], "caution": "Some of these results are doubtful; see the notes after them.", "structure": {"cell": {"a": 10.555, "b": 16.5, "c": 6.89, "beta": 98.51}, "sites": [["Rb", "4i", 0.3616, 0, 0.2282], ["Ca", "2a", 0, 0, 0], ["C", "4g", 0, 0.3186, 0], ["C", "4h", 0, 0.3101, 0.5], ["C", "8j", 0.1023, 0.1812, 0.5911], ["C", "8j", 0.1026, 0.1896, 0.092], ["O", "4g", 0, 0.3928, 0], ["O", "4h", 0, 0.3842, 0.5], ["O", "4i", 0.101, 0, 0.3324], ["O", "4i", 0.1879, 0, 0.8527], ["O", "8j", 0.1994, 0.1463, 0.677], ["O", "8j", 0.1988, 0.1543, 0.1782], ["N", "4g", 0, 0.1487, 0], ["N", "4h", 0, 0.14, 0.5], ["N", "8j", 0.1009, 0.2649, 0.5896], ["N", "8j", 0.1001, 0.2735, 0.0916], ["H", "8j", 0.0707, 0.0476, 0.3976], ["H", "8j", 0.1767, 0.3043, 0.1685], ["H", "8j", 0.1783, 0.2954, 0.6665], ["H", "8j", 0.1981, 0.0482, 0.7729]], "relaxed_in": "r²SCAN+rVV10", "starting_structure": "a measured one from the Crystallography Open Database"}, "values": {"gap_slope_with_pressure_meV_per_GPa": -15.6, "gap_slope_with_log_volume_eV": 0.36, "least_direct_gap_slope_with_log_volume_eV": 0.23, "hydrostatic_bulk_modulus_GPa": 23.4}, "ground_state": {"method": "r²SCAN+rVV10", "program": "dft", "energy_above_hull_meV_per_atom": 4, "band_gap_eV": 5.08, "magnetic_order": "none"}, "notes_on_the_results": {"notes": ["With 2% less and more volume (steps of 0.02 in ln V), and the shape and atoms relaxed, the pressure changes by +0.50 and −0.43 GPa, which is a bulk modulus of 23.4 GPa. Each 1% of volume changes a by 0.38%, b by 0.07% and c by 0.63%, and the angles too.", "The r²SCAN+rVV10 gap changes by −8 meV when squeezed and by +7 meV when stretched, so dE/d ln V is 0.36 eV and dE/dP is −15.6 meV per GPa.", "The least direct gap changes by −5 meV when squeezed and by +4 meV when stretched, so its dE/d ln V is 0.23 eV and its dE/dP is −9.7 meV per GPa.", "Its elastic constants didn't settle whether the structure is mechanically stable, and these results are for it with its symmetry kept.", "A slope of under 1 eV in the volume is within the method's error, so even its sign is unsure."]}, "run_times": {"this_property": ["r²SCAN+rVV10 relaxation in a fixed cell, 9 runs (59 atoms, 80 k-points): from 29 s (3 steps) to 2.0 min (7 steps) on 16 vCPUs, summing to 11 min.", "r²SCAN+rVV10 single point with band energies, 3 runs (59 atoms, 24 k-points, bands at 41 k-points): 21 to 43 s each on 16 vCPUs (Intel Xeon), summing to 92 s.", "Together these used 3.4 vCPU-hours."]}}